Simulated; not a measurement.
{"formula": "ScFeCoP2", "space_group": "I-4m2", "property": "plasma frequency and Fermi velocity", "method": {"name": "r²SCAN", "program": "The DFT code and BoltzTraP2 26.3.1", "known_error": "In our tests on 28 metals, its plasma frequencies missed the measured ones by 13% in the median and were mostly too high, most of all in the magnets Fe and FeSn, at 1.7 and 2.6 times the measured."}, "notes": ["BoltzTraP2 interpolated the bands from 330 irreducible k-points. The sums over the Fermi surface are at 300 K, without spin–orbit coupling. The plasma frequency is Drude's, unscreened. All electrons are taken to have one mean free path λ, which isn't calculated. Correlations that make electrons heavier are left out.", "The remaining notes are on the crystal's structure and ground state.", "r²SCAN puts the magnetic metals Cr, Fe and Co too low in energy beside many of their compounds, so one that has been made can seem unstable, most of all where that element is among its competing phases."], "structure": {"cell": {"a": 3.679, "c": 9.228}, "sites": [["Sc", "2a", 0, 0, 0], ["Fe", "2c", 0, 0.5, 0.25], ["Co", "2d", 0, 0.5, 0.75], ["P", "4e", 0, 0, 0.3776]], "relaxed_in": "r²SCAN", "starting_structure": "a calculated one from the Alexandria database"}, "values": {"plasma_frequency_eV": 3.77, "rms_fermi_velocity_1e5_m_per_s": 3.9, "resistivity_times_mean_free_path_1e-16_ohm_m2": 14.5, "lowest_plasma_frequency_eV": 3.26, "highest_plasma_frequency_eV": 4.62, "resistivity_times_mean_free_path_along_best_axis_1e-16_ohm_m2": 10.9, "resistivity_times_mean_free_path_along_worst_axis_1e-16_ohm_m2": 17.5}, "ground_state": {"method": "r²SCAN", "program": "dft", "energy_above_hull_meV_per_atom": 37, "magnetic_order": "none"}, "notes_on_the_results": {"notes": ["The plasma frequency is 3.26 eV in the ab plane and 4.62 along c, with a root mean square of 3.77. On their own k-mesh, these sums have 0.45 states per eV and atom at the Fermi level.", "The resistivity times λ is 17.5 × 10⁻¹⁶ Ω m² in the ab plane and 10.9 along c, with a harmonic mean of 14.5."]}, "run_times": {"this_property": ["r²SCAN single point with band energies, 3 runs (5 atoms, 864 k-points): from 11 s (bands at 108 k-points) to 19 s (bands at 320 k-points) on 4 vCPUs (AMD EPYC), summing to 46 s.", "BoltzTraP2, band interpolation and Boltzmann transport, 2 runs (5 atoms, 4 bands): 6 s (108 irreducible k-points) and 7 s (330 irreducible k-points) on 4 vCPUs (AMD EPYC).", "Together these used 3.9 vCPU-minutes."]}}